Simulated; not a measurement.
{"formula": "MgNi2In4", "space_group": "R-3m", "property": "electric field gradients and quadrupole couplings", "method": {"name": "r²SCAN", "program": "dft", "known_error": "In our tests on 74 crystals, 83 quadrupole couplings of various elements lay typically 10% from the measured ones, and within 25% four times in five, though small ones can be far off."}, "notes": ["The gradients are for atoms at rest. Vzz is the tensor's principal value of largest size. A coupling is the size of eQVzz/h, for the isotope's tabulated quadrupole moment Q (Stone, IAEA, INDC(NDS)-0833, 2021). A site's number counts its element's sites in the structure's order.", "Spin–orbit coupling is left out, which can move the gradients at and beside In. In our tests it moved some heavy elements' by next to nothing, and Bi's in Bi₂Se₃ by over half."], "caution": "Some of these results are doubtful; see the notes after them.", "structure": {"cell": {"a": 4.323, "c": 26.901}, "sites": [["Mg", "3a", 0, 0, 0], ["Ni", "6c", 0, 0, 0.0984], ["In", "6c", 0, 0, 0.1989], ["In", "6c", 0, 0, 0.4009]], "relaxed_in": "r²SCAN", "starting_structure": "a calculated one from the Alexandria database"}, "values": {"sites": {"Mg": {"Vzz_1e21_V_per_m2": -2.95, "asymmetry": 0.0, "isotope": "25Mg", "quadrupole_coupling_size_MHz": 14.2, "highest_NQR_line_MHz": 4.26}, "Ni": {"Vzz_1e21_V_per_m2": null}, "In1": {"Vzz_1e21_V_per_m2": 1.07, "asymmetry": 0.0, "Vzz_axis": "along c (towards a neighbouring Ni)", "isotope": "115In", "quadrupole_coupling_size_MHz": 19.9, "highest_NQR_line_MHz": 3.32}, "In2": {"Vzz_1e21_V_per_m2": 11.6, "asymmetry": 0.0, "Vzz_axis": "along c", "isotope": "115In", "quadrupole_coupling_size_MHz": 217, "highest_NQR_line_MHz": 36.1}}}, "ground_state": {"method": "r²SCAN", "program": "dft", "energy_above_hull_meV_per_atom": 65, "magnetic_order": "none"}, "notes_on_the_results": {"notes": ["In 10²¹ V/m², Vzz comes out as +0.23 (asymmetry 0.00) at Ni. That isn't given as a value, since it changes much with the k-points.", "At In1, a coarser mesh of k-points changes the gradient by 9%.", "By Löwdin's projections, In1's p orbital along the axis of Vzz holds 0.70 electrons, and the two across it 0.70 each on average; In2's p orbital along the axis of Vzz holds 0.74 electrons, and the two across it 0.81 each on average. These counts move charge from anions to cations, so they compare only between sites with like neighbours, and to about 0.03 electron. In our tests an imbalance of under 0.2 electron followed the gradient poorly.", "At Mg, a coarser mesh of k-points may change the gradient by up to a quarter, or by 0.04 × 10²¹ V/m² where it is small."]}, "run_times": {"this_property": ["r²SCAN single point with electric field gradients (7 atoms, 3,200 k-points): 10 s on 16 vCPUs (AMD EPYC).", "r²SCAN single point with electric field gradients (7 atoms, 1,350 k-points): 16 s on 4 vCPUs (AMD EPYC).", "r²SCAN single point (7 atoms, 722 k-points): 12 s on 4 vCPUs (AMD EPYC).", "Together these used 4.5 vCPU-minutes."]}}